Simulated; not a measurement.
{"formula": "TaNb2W3", "space_group": "P4/mmm", "property": "Bader charges", "method": {"name": "r²SCAN, with Bader's analysis of the density", "program": "our DFT code", "known_error": "In our tests on over 100 crystals, our DFT code's and VASP's mean charges of an element differed by 0.01 e in the median, and by about 0.3 e at most, in perchlorates, where our DFT code's match a calculation with all the electrons."}, "notes": ["A Bader charge is not an oxidation state: in a salt it's usually smaller, and in an alloy it also counts how the atoms share the space.", "Our own script averages the atoms' charges, and gives any maximum of the density on a bond between two like atoms of a non-metal or metalloid to those atoms.", "Electrons between the atoms, as in an electride, count as an atom's unless the density has a maximum there.", "The values leave out spin–orbit coupling."], "structure": {"cell": {"a": 3.227, "c": 9.683}, "sites": [["Ta", "1a", 0, 0, 0], ["Nb", "2g", 0, 0, 0.3331], ["W", "1d", 0.5, 0.5, 0.5], ["W", "2h", 0.5, 0.5, 0.1669]], "relaxed_in": "r²SCAN", "starting_structure": "a calculated one from the Alexandria database"}, "values": {"mean_charges_e": {"Ta": 0.69, "Nb": 0.68, "W": -0.69}, "mean_basin_volumes_Å3": {"Ta": 14.8, "Nb": 14.3, "W": 19.2}}, "ground_state": {"method": "r²SCAN", "program": "our DFT code", "energy_above_hull_meV_per_atom": 23, "magnetic_order": "none"}, "run_times": {"this_property": ["Our DFT code, r²SCAN single point with Bader charges (6 atoms, 864 k-points): 21 s on 4 vCPUs (AMD EPYC)."]}}